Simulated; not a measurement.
{"formula": "Ca3Co2Si4O14", "space_group": "Cm", "property": "band gap and magnetic moments under pressure", "method": {"name": "r²SCAN+U (U = 2.3 eV on Co), from cells of slightly less and more volume with the shape and atoms relaxed, at 0 K", "program": "dft", "known_error": "In our tests of r²SCAN on nine mostly stiff crystals without moments, the gap's dE/d ln V was on average 1.0 eV from the measured one and its dE/dP 7 meV per GPa, though a soft crystal's error per GPa can be many times that, and those tests say nothing of a magnet's slopes."}, "notes": ["The remaining notes are on the crystal's structure and ground state.", "In our tests on oxides, the gap in r²SCAN with a U missed measured ones by 0.5 eV on average, and was about as often too wide as too narrow.", "r²SCAN+U can choose the wrong magnetic order, or give one to a crystal that really has none."], "values": {"gap_slope_with_pressure_meV_per_GPa": 17.7, "gap_slope_with_log_volume_eV": -1.34, "least_direct_gap_slope_with_log_volume_eV": -1.49, "log_moment_slope_with_log_volume": 0.01, "hydrostatic_bulk_modulus_GPa": 75.5}, "structure": {"cell": {"a": 11.139, "b": 10.932, "c": 5.07, "beta": 91.44}, "sites": [["Ca", "2a", 0, 0, 0], ["Ca", "4b", 0.1466, 0.3336, 0.9909], ["Co", "4b", 0.3988, 0.2514, 0.4978], ["Si", "2a", 0.5244, 0, 0.4621], ["Si", "2a", 0.7985, 0, 0.4302], ["Si", "4b", 0.1442, 0.1414, 0.5393], ["O", "2a", 0.1556, 0, 0.6465], ["O", "2a", 0.5484, 0, 0.7717], ["O", "2a", 0.6579, 0, 0.3141], ["O", "2a", 0.8147, 0, 0.7412], ["O", "4b", 0.0292, 0.1932, 0.7087], ["O", "4b", 0.1238, 0.1521, 0.2301], ["O", "4b", 0.2558, 0.2215, 0.6645], ["O", "4b", 0.353, 0.3813, 0.2746], ["O", "4b", 0.4645, 0.1217, 0.33]], "relaxed_in": "r²SCAN+U (U = 2.3 eV on Co)", "starting_structure": "a calculated one from the Materials Project"}, "ground_state": {"method": "r²SCAN+U", "program": "dft", "energy_above_hull_meV_per_atom": 81, "band_gap_eV": 1.95, "magnetic_order": "antiferromagnetic"}, "notes_on_the_results": {"notes": ["With 2% less and more volume (steps of 0.02 in ln V), and the shape and atoms relaxed, in the same magnetic order, the pressure changes by +1.56 and −1.46 GPa, which is a bulk modulus of 75.5 GPa. Each 1% of volume changes a by 0.35%, b by 0.16% and c by 0.49%, and the angles too.", "The r²SCAN+U gap changes by +25 meV when squeezed and by −28 meV when stretched, so dE/d ln V is −1.34 eV and dE/dP is 17.7 meV per GPa.", "The least direct gap changes by +29 meV when squeezed and by −30 meV when stretched, so its dE/d ln V is −1.49 eV and its dE/dP is 19.7 meV per GPa.", "The integral of the spin density's size, which is 0.34 μB per atom, changes by −0.01% when squeezed and by +0.01% when stretched, so d ln m/d ln V is 0.01."]}, "run_times": {"this_property": ["r²SCAN+U relaxation in a fixed cell, 9 runs (23 atoms, 128 k-points, spin-polarised): from 54 s (3 steps) to 4.2 min (6 steps) on 16 vCPUs, summing to 17 min.", "r²SCAN+U single point with band energies, 3 runs (23 atoms, 128 k-points, bands at 36 k-points, spin-polarised): 51 to 62 s each on 16 vCPUs (Intel Xeon), summing to 2.9 min.", "Together these used 5.3 vCPU-hours."]}}